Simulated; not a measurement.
{"formula": "Mg2Sn", "space_group": "Fm-3m", "property": "point defect", "of": {"defect": "Zn on Mg's site"}, "method": {"name": "r²SCAN supercell at one k-point, searched from several starting structures in PBEsol, corrected for its size, and set against HSE06's band edges", "program": "VASP 6.6.1, with our DFT code for the band edges and the permittivity, and pydefect 0.10.1 for the correction"}, "notes": ["Aligned by the mean electrostatic potential, HSE06's valence-band top lies 0.12 eV below r²SCAN's, and its conduction-band bottom 0.10 eV below r²SCAN's, whose gap is 0.17 eV with the supercell's settings. Unless it is said below, a deep level stays put while those edges move, so its depth changes by that edge's shift.", "An electron that might trap itself beside it wasn't sought. Only the nearest neighbours are listed, so longer bonds may be left out.", "The values leave out spin–orbit coupling.", "The remaining notes are on the crystal's structure and ground state.", "With spin–orbit coupling a gap in r²SCAN is usually too narrow, so it needn't be nearer the real one than the gap without."], "caution": "The crystal's structure or ground state is in some doubt; see the notes after the results.", "values": {"host_band_gap_eV": 0.2, "stable_charges": [0], "transition_levels": [], "formation_energy_with_fermi_level_at_valence_band_top_eV": {"0": 0.47}, "formation_energy_with_fermi_level_in_mid_gap_eV": 0.47, "growth_for_these_energies": {"favours_the_defect": "most", "chemical_potentials_from_elements_at_0_K_eV": {"Zn": -0.05, "Mg": -0.39}, "in_equilibrium_with": ["elemental Sn", "solid MgZn₂ from the Materials Project"]}}, "structure": {"cell": {"a": 6.76}, "sites": [["Mg", "8c", 0.25, 0.25, 0.25], ["Sn", "4a", 0, 0, 0]], "relaxed_in": "r²SCAN", "starting_structure": "a measured one from the Crystallography Open Database"}, "ground_state": {"method": "r²SCAN", "program": "our DFT code", "energy_above_hull_meV_per_atom": 0, "magnetic_order": "none"}, "notes_on_the_results": {"notes": ["Charges from +2 to −2 were calculated, in a supercell of 48 atoms whose images lie 11.7 Å apart. There, at one mean-value k-point, away from Γ, VASP relaxed 15 defect structures with PBEsol, and then, with r²SCAN, the best at each charge that the defect held. A relaxation stops, often at its first step in the second functional, once it is predicted to gain under 4 meV more in the first or 8 meV in the second, and that gain is counted. One that runs out of steps may have up to 50 meV left. The size correction (after Kumagai and Oba) uses a static permittivity of 22.", "The defect is neutral at every Fermi level, with no level in the gap.", "At a charge of 0, it has 4 Sn at 2.85 Å and 6 Mg at 3.36 Å, where Mg had 4 Sn at 2.93 Å and 6 Mg at 3.38 Å.", "The remaining notes are on the crystal's structure and ground state.", "In r²SCAN, a gap as narrow as this crystal's is often half the real one, or less."], "on_the_method": {"known_error": "This sort of defect wasn't checked systematically, but donors' levels deeper than 0.1 eV were 0.4 eV from measured ones on average, and anion vacancies' 0.6 eV; formation energies were 0.5 eV off for Schottky and Frenkel pairs, nearly all in halides, and a like calculation of neutral oxygen vacancies was 0.8 eV off."}}, "run_times": {"this_property": ["Our DFT code, r²SCAN single point (3 atoms, 5×5×5 k-mesh): 3 s on 4 vCPUs (Intel Xeon 6975P-C).", "Our DFT code, HSE06 single point with band energies (3 atoms, 6×6×6 k-mesh, bands at 2 k-points): 15 s on 16 vCPUs (Intel Xeon).", "Our DFT code, r²SCAN single point with band energies (3 atoms, 6×6×6 k-mesh, bands at 4 k-points): 3 s on 4 vCPUs (AMD EPYC).", "Our DFT code, r²SCAN DFPT Γ-point phonons, permittivity and Born charges with their ground state (3 atoms, 6×6×6 k-mesh, 9×9×9 k-mesh for the density and further k-points of its own for the field's response): 38 s on 4 vCPUs (AMD EPYC).", "pydefect, finite-size charge corrections, 12 runs: 2 to 3 s each on 4 vCPUs (AMD EPYC), summing to 29 s.", "Its runs, timed or not, include those on the perfect crystal, and any on an element, but not those behind its hull of competing phases."]}}